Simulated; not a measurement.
{"formula": "TlCu2RuCl8", "space_group": "P-1", "property": "effective masses", "method": {"name": "r²SCAN+rVV10 without spin–orbit coupling or phonons, as the bare bands' conductivity masses, averaged over each edge's carriers at 300 K", "program": "The DFT code and BoltzTraP2 26.3.1", "known_error": "Our tests don't cover masses that fail their checks, or that are from a gap under 0.1 eV."}, "notes": ["Carrier masses, by BoltzTraP2 on the DFT code's bands in r²SCAN+rVV10 without spin–orbit coupling, whose gap is 0.08 eV. They are averaged over the carriers in all of a band edge's valleys at 300 K, with one relaxation time. The figures in these notes are only a guide, and aren't given as values.", "Values are capped at 50 mₑ. A heavier mass is only rough, and the interpolation's noise can make it far too light.", "The remaining notes are on the crystal's structure and ground state.", "r²SCAN binds monovalent Cu in halides too weakly against divalent Cu and the metal, by 0.3 to 0.5 eV for each Cu atom in our tests against measurement. So it makes the real CuCl, CuBr and CuI unstable, and halides with less Cu too stable.", "Without a U, the gap in r²SCAN+rVV10 of a compound with moments on an open d shell can be several times too narrow.", "The magnetic orders were compared without spin–orbit coupling, which is strong on Ru, and can change which is lowest.", "r²SCAN+rVV10 can choose the wrong magnetic order, or give one to a crystal that really has none."], "caution": "Some of these results are doubtful; see the notes after them.", "values": {"electron_mass_mₑ": null, "hole_mass_mₑ": null}, "structure": {"cell": {"a": 5.933, "b": 6.401, "c": 8.026, "alpha": 72.73, "beta": 80.71, "gamma": 84.94}, "sites": [["Tl", "1a", 0, 0, 0], ["Cu", "2i", 0.474, 0.5248, 0.8081], ["Ru", "1g", 0, 0.5, 0.5], ["Cl", "2i", 0.0812, 0.5167, 0.7751], ["Cl", "2i", 0.1638, 0.8301, 0.3664], ["Cl", "2i", 0.3514, 0.3078, 0.4607], ["Cl", "2i", 0.5118, 0.7698, 0.9592]], "relaxed_in": "r²SCAN+rVV10", "starting_structure": "a calculated one from the Alexandria database"}, "ground_state": {"method": "r²SCAN+rVV10", "program": "dft", "energy_above_hull_meV_per_atom": 49, "magnetic_order": "antiferromagnetic", "kind_of_order_is_decided_in_this_method": false}, "notes_on_the_results": {"notes": ["Electrons: 1.29 mₑ at 5° from the normal to the bc plane, 12.7 at 7° from c and 48.8 at 5° from the normal to the ac plane, with a harmonic mean of 3.43. Their density-of-states mass, with all bands and valleys, is 5.52 mₑ. At the edge's own wavevector, the next band of its spin lies 0.17 eV higher. Among the states within 0.1 eV of the edge, that vertical distance falls to about 0.05 eV.", "Holes: 1.05 mₑ at 3° from c, 4.76 at 4° from the normal to the bc plane and 110 normal to the ac plane, with a harmonic mean of 2.56. Their density-of-states mass, with all bands and valleys, is 4.10 mₑ. At the edge's own wavevector, the next band of its spin lies 0.63 eV lower. Among the states within 0.1 eV of the edge, that vertical distance falls to about 0.36 eV.", "The magnetic cell is twice as large as the crystal's primitive cell. That folds the bands, so the next band can be the same one, brought from another wavevector.", "With a gap under 0.1 eV the masses are unsure, since a slight error in the levels could close it, or change a light mass greatly.", "The remaining notes are on the crystal's structure and ground state.", "Started from a learned potential's guess instead, DFT relaxes the crystal into another form, with space group P-1 and 24.06 Å³ per atom, which is 8 meV per atom lower, and which the energy above the hull doesn't count."]}, "run_times": {"this_property": ["r²SCAN+rVV10 single point with band energies, 6 runs (24 atoms, 168 k-points, spin-polarised): from 76 s (bands at 2 k-points) to 3.3 min (bands at 263 k-points) on 16 vCPUs (Intel Xeon), summing to 15 min.", "BoltzTraP2, band interpolation and Boltzmann transport (24 atoms, 12 bands, 577 irreducible k-points): 5 s on 4 vCPUs (AMD EPYC).", "Together these used 3.9 vCPU-hours."]}}